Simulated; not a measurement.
{"formula": "Fr2CuO2", "space_group": "I4/mmm", "property": "plasma frequency and Fermi velocity", "method": {"name": "r²SCAN+rVV10", "program": "The DFT code and BoltzTraP2 26.3.1", "known_error": "In our tests on 28 metals, its plasma frequencies missed the measured ones by 13% in the median and were mostly too high, most of all in the magnets Fe and FeSn, at 1.7 and 2.6 times the measured."}, "notes": ["BoltzTraP2 interpolated the bands from 330 irreducible k-points. The sums over the Fermi surface are at 300 K, without spin–orbit coupling. The plasma frequency is Drude's, unscreened. All electrons are taken to have one mean free path λ, which isn't calculated. Correlations that make electrons heavier are left out.", "These are the figures of the magnetic order that is given, and can change much with that order.", "The remaining notes are on the crystal's structure and ground state.", "Nearly all the compounds of Fr from which the hull is built are copies of like elements' compounds, so a missing competing phase is likelier than usual.", "r²SCAN binds monovalent Cu in oxides too weakly against divalent Cu and the metal, by about 0.1 eV for each Cu atom in our test against measurement. So it makes Cu₂O unstable against CuO and Cu, though the real one is stable.", "Without a U, r²SCAN+rVV10 can turn an insulating oxide or halide with moments into a metal.", "r²SCAN+rVV10 can give a metal moments that are too large, or that the real one lacks, and can choose the wrong order."], "caution": "The crystal's structure or ground state is in some doubt; see the notes after the results.", "values": {"plasma_frequency_eV": 1.44, "rms_fermi_velocity_1e5_m_per_s": 1.82, "resistivity_times_mean_free_path_1e-16_ohm_m2": 43.9, "lowest_plasma_frequency_eV": 0.52, "highest_plasma_frequency_eV": 1.72, "resistivity_times_mean_free_path_along_best_axis_1e-16_ohm_m2": 30.6, "resistivity_times_mean_free_path_along_worst_axis_1e-16_ohm_m2": 325, "spin_polarisation_of_current_percent": -100}, "structure": {"cell": {"a": 4.38, "c": 13.868}, "sites": [["Fr", "4e", 0, 0, 0.3473], ["Cu", "2a", 0, 0, 0], ["O", "4e", 0, 0, 0.1239]], "relaxed_in": "r²SCAN+rVV10", "starting_structure": "a guess, made by putting other elements into another crystal's structure, with its cell estimated from like compounds, by learned potentials and a fit to DFT's volumes"}, "ground_state": {"method": "r²SCAN+rVV10", "program": "dft", "energy_above_hull_meV_per_atom": 51, "magnetic_order": "ferromagnetic", "kind_of_order_is_decided_in_this_method": false}, "notes_on_the_results": {"notes": ["The plasma frequency is 1.72 eV in the ab plane and 0.52 along c, with a root mean square of 1.44.", "The resistivity times λ is 30.6 × 10⁻¹⁶ Ω m² in the ab plane and 325 along c, with a harmonic mean of 43.9.", "The mean plasma frequency is 0.00 eV for the majority spin and 1.44 eV for the minority spin, which add in squares. In these sums the two spins have 0.00 and 0.63 states per eV and atom. With one relaxation time, the current's spin polarisation is 100%, in favour of the minority spin.", "The remaining notes are on the crystal's structure and ground state.", "The magnetic order is undecided, since the lowest states are too close to rank with confidence."]}, "run_times": {"this_property": ["r²SCAN+rVV10 single point with band energies, 5 runs (5 atoms, 784 k-points, spin-polarised): from 12 s (bands at 161 k-points) to 57 s (bands at 330 k-points) on 16 vCPUs, summing to 2.7 min.", "BoltzTraP2, band interpolation and Boltzmann transport, 3 runs (5 atoms, 2 bands): from 2 s (161 irreducible k-points) to 3 s (330 irreducible k-points) on 4 vCPUs (AMD EPYC), summing to 8 s.", "Together these used 44 vCPU-minutes."]}}